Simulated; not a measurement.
{"formula": "BaLaAgSe3", "space_group": "Pnma", "property": "Bader charges", "method": {"name": "r²SCAN+rVV10, with Bader's analysis of the density", "program": "our DFT code", "known_error": "In our tests on over 100 crystals, our DFT code's and VASP's mean charges of an element differed by 0.01 e in the median, and by about 0.3 e at most, in perchlorates, where our DFT code's match a calculation with all the electrons."}, "notes": ["Sites are numbered by element in the order of the structure's list, and are given only where an element's atoms differ by 0.05 e or more.", "A Bader charge is not an oxidation state: in a salt it's usually smaller, and in an alloy it also counts how the atoms share the space.", "Our own script averages the atoms' charges, and gives any maximum of the density on a bond between two like atoms of a non-metal or metalloid to those atoms.", "The remaining notes are on the crystal's structure and ground state.", "r²SCAN+rVV10 puts Cu's and Ag's filled d levels too high, so such a compound's gap is typically 0.6 to 1.1 eV too narrow, and can close."], "structure": {"cell": {"a": 11.856, "b": 4.519, "c": 12.429}, "sites": [["Ag", "4c", 0.2461, 0.25, 0.2159], ["Ba", "4c", 0.3122, 0.25, 0.5029], ["La", "4c", 0.4896, 0.25, 0.8145], ["Se", "4c", 0.0386, 0.25, 0.1455], ["Se", "4c", 0.2233, 0.25, 0.815], ["Se", "4c", 0.3996, 0.25, 0.0595]], "relaxed_in": "r²SCAN+rVV10", "starting_structure": "a calculated one from the Open Quantum Materials Database"}, "values": {"mean_charges_e": {"Ag": 0.15, "Ba": 1.44, "La": 1.86, "Se": -1.15}, "charges_of_unlike_sites_e": {"Se1": -1.19, "Se2": -1.07, "Se3": -1.18}, "mean_basin_volumes_Å3": {"Ag": 20.4, "Ba": 26.7, "La": 22.4, "Se": 32.3}}, "ground_state": {"method": "r²SCAN+rVV10", "program": "our DFT code", "energy_above_hull_meV_per_atom": 26, "magnetic_order": "none"}, "notes_on_the_results": {"notes": ["The remaining notes are on the crystal's structure and ground state.", "The crystal lies 26 meV per atom above another structure of this formula, one built by analogy with a form of BaYAgSe₃, in space group Cmcm."]}, "run_times": {"this_property": ["Our DFT code, r²SCAN+rVV10 single point with Bader charges (24 atoms, 72 k-points): 17 s on 16 vCPUs (AMD EPYC)."]}}